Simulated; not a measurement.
{"formula": "Sr3WO6", "space_group": "Cc", "property": "Bader charges", "method": {"name": "r²SCAN, with Bader's analysis of the density", "program": "our DFT code", "known_error": "In our tests on over 100 crystals, our DFT code's and VASP's mean charges of an element differed by 0.01 e in the median, and by about 0.3 e at most, in perchlorates, where our DFT code's match a calculation with all the electrons."}, "notes": ["Sites are numbered by element in the order of the structure's list, and are given only where an element's atoms differ by 0.05 e or more.", "A Bader charge is not an oxidation state: in a salt it's usually smaller, and in an alloy it also counts how the atoms share the space.", "Our own script averages the atoms' charges, and gives any maximum of the density on a bond between two like atoms of a non-metal or metalloid to those atoms.", "The values leave out spin–orbit coupling.", "The remaining notes are on the crystal's structure and ground state.", "In a wide-gap oxide of Ti, V, Nb, Ta, Mo or W, the gap in r²SCAN is typically 0 to 15% below the measured edge of absorption, by our tests."], "structure": {"cell": {"a": 10.074, "b": 17.693, "c": 10.182, "beta": 108.66}, "sites": [["Sr", "4a", 0, 0.0674, 0], ["Sr", "4a", 0.0606, 0.2589, 0.873], ["Sr", "4a", 0.0664, 0.1046, 0.3822], ["Sr", "4a", 0.1002, 0.4251, 0.4007], ["Sr", "4a", 0.327, 0.405, 0.124], ["Sr", "4a", 0.3349, 0.2645, 0.6064], ["Sr", "4a", 0.3382, 0.0918, 0.1839], ["Sr", "4a", 0.4192, 0.223, 0.9697], ["Sr", "4a", 0.4344, 0.0756, 0.5438], ["W", "4a", 0.2027, 0.0846, 0.7505], ["W", "4a", 0.2052, 0.4179, 0.7558], ["W", "4a", 0.2108, 0.2542, 0.2607], ["O", "4a", 0.0429, 0.3821, 0.6104], ["O", "4a", 0.049, 0.0235, 0.7592], ["O", "4a", 0.077, 0.1561, 0.6283], ["O", "4a", 0.0905, 0.4148, 0.8763], ["O", "4a", 0.0923, 0.1701, 0.1723], ["O", "4a", 0.1029, 0.3165, 0.1214], ["O", "4a", 0.1184, 0.2708, 0.3931], ["O", "4a", 0.1504, 0.4805, 0.1983], ["O", "4a", 0.2006, 0.137, 0.9157], ["O", "4a", 0.2052, 0.0276, 0.5827], ["O", "4a", 0.2728, 0.316, 0.8167], ["O", "4a", 0.3098, 0.4119, 0.6288], ["O", "4a", 0.3196, 0.1755, 0.3923], ["O", "4a", 0.3421, 0.333, 0.3598], ["O", "4a", 0.3403, 0.0122, 0.8515], ["O", "4a", 0.3436, 0.2375, 0.1662], ["O", "4a", 0.3542, 0.4579, 0.9083], ["O", "4a", 0.3647, 0.1434, 0.7426]], "relaxed_in": "r²SCAN", "starting_structure": "a calculated one from the Materials Project"}, "values": {"mean_charges_e": {"Sr": 1.62, "W": 3.12, "O": -1.33}, "charges_of_unlike_sites_e": {"O1": -1.33, "O2": -1.31, "O3": -1.32, "O4": -1.33, "O5": -1.34, "O6": -1.26, "O7": -1.3, "O8": -1.33, "O9": -1.32, "O10": -1.37, "O11": -1.36, "O12": -1.3, "O13": -1.38, "O14": -1.36, "O15": -1.32, "O16": -1.32, "O17": -1.33, "O18": -1.34}, "mean_basin_volumes_Å3": {"Sr": 16.4, "W": 8.6, "O": 14.3}}, "ground_state": {"method": "r²SCAN", "program": "our DFT code", "energy_above_hull_meV_per_atom": 0, "magnetic_order": "none"}, "run_times": {"this_property": ["Our DFT code, r²SCAN single point with Bader charges (60 atoms, 60 k-points): 2.5 min on 16 vCPUs (Intel Xeon)."]}}